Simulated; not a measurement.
{"formula": "Mg6AgZn5", "space_group": "Cmmm", "property": "relaxed structure and formation energy", "method": {"name": "r²SCAN", "program": "dft", "known_error": "On alloys and other crystals with few anions or none in our tests, it missed measured formation enthalpies by 0.05 eV per atom and volumes by 1.5% on average. Its competing phases and elements may have used any of our builds. Put on one zero, their energies agreed within 0.13 meV per atom in nine of ten, but about one magnetic run in fifty ended in another state."}, "notes": ["The hull is built from a list of measured and predicted phases of these elements, in the same method. Most of those were relaxed by a learned potential and then loosely by DFT, which in a few left the potential's cell as it was.", "In our tests the cohesive energies of 22 transition metals missed by 0.4 eV per atom on average, and a compound carries its elements' errors in proportion.", "The states at the Fermi level are averaged over about 0.1 eV.", "A label such as Mg1 counts that element's sites, in the structure's order.", "The formation energy is relative to hcp Mg, fcc Ag and hcp Zn.", "Our list of phases has no other structure of this formula, so none was compared."], "values": {"formation_energy_eV_per_atom": -0.093, "energy_above_hull_meV_per_atom": 56, "cohesive_energy_eV_per_atom": 1.8, "band_gap_eV": 0.0, "states_at_fermi_level_per_eV_per_atom": 0.28, "unenhanced_sommerfeld_coefficient_mJ_per_K2_per_mol_of_atoms": 0.66, "density_g_per_cm3": 4.6, "volume_Å3_per_atom": 17.48, "magnetic_order": "none", "dimensions_of_bonding": 3, "is_polar": false, "nearest_neighbours_Å": {"Mg–Zn": 2.82, "Mg–Ag": 2.84}, "neighbours": {"Mg1": "6 Zn (2 at 2.82 and 4 at 2.83 Å), 2 Ag at 2.84 Å and 6 Mg (4 at 3.26, 1 at 3.27 and 1 at 3.35 Å)", "Mg2": "7 Zn (1 at 2.82, 4 at 2.83 and 2 at 2.84 Å), 1 Ag at 2.84 Å and 6 Mg at 3.24 to 3.31 Å", "Ag": "8 Mg at 2.84 Å and 6 Zn (4 at 3.24 and 2 at 3.31 Å)", "Zn1": "8 Mg (4 at 2.82 and 4 at 2.84 Å), 4 Zn at 3.26 Å and 2 Ag at 3.31 Å", "Zn2": "8 Mg (6 at 2.83 and 2 at 2.84 Å), 2 Ag at 3.24 Å and 4 Zn (2 at 3.27 and 2 at 3.31 Å)", "Zn3": "8 Mg (2 at 2.82 and 6 at 2.83 Å) and 6 Zn (2 at 3.23, 2 at 3.26 and 2 at 3.31 Å)"}, "lowest_mixture_of_other_formulas": [{"formula": "MgZn2", "space_group": "P6_3/mmc", "share_of_atoms": 0.625, "formation_energy_eV_per_atom": -0.165, "structure_is_from": "the Materials Project"}, {"formula": "Mg26Ag7", "space_group": "Fm-3", "share_of_atoms": 0.344, "formation_energy_eV_per_atom": -0.117, "structure_is_from": "the Materials Project"}, {"formula": "Mg2Ag", "space_group": "Fd-3m", "share_of_atoms": 0.031, "formation_energy_eV_per_atom": -0.16, "structure_is_from": "Alexandria"}], "energy_above_that_mixture_meV_per_atom": 56}, "structure": {"cell": {"a": 4.597, "b": 13.792, "c": 6.616}, "sites": [["Mg", "4k", 0, 0, 0.253], ["Mg", "8n", 0, 0.3327, 0.2497], ["Ag", "2b", 0.5, 0, 0], ["Zn", "2c", 0.5, 0, 0.5], ["Zn", "4i", 0, 0.1655, 0], ["Zn", "4j", 0, 0.1676, 0.5]], "relaxed_in": "r²SCAN", "before_relaxation": {"source": "a calculated one from the Alexandria database", "space_group": "Cmmm", "cell": {"a": 4.528, "b": 13.566, "c": 7.068}, "sites": [["Mg", "4k", 0, 0, 0.2544], ["Mg", "8n", 0, 0.3327, 0.2491], ["Ag", "2b", 0.5, 0, 0], ["Zn", "2c", 0.5, 0, 0.5], ["Zn", "4i", 0, 0.164, 0], ["Zn", "4j", 0, 0.1686, 0.5]]}}, "notes_on_the_results": {"notes": ["DFT reaches this structure both by itself and after a learned potential has taken the relaxation's first steps. No distortion of lower symmetry was looked for, except any that an order of spins or orbitals brings, so the crystal may be unstable against one.", "No lower state came from starting with parallel spins."]}, "run_times": {"relaxation_and_ground_state": ["The learned potential PET-MAD, first guess at the structure, which DFT may not use (12 atoms): 14 s on 4 vCPUs (AMD EPYC).", "r²SCAN single point, 8 runs (12 atoms): from 9 s (160 k-points, light settings) to 19 s (144 k-points, spin-polarised, light settings) on 4 vCPUs (AMD EPYC), summing to 1.9 min.", "r²SCAN single point, 2 runs (12 atoms, 432 k-points): 7 to 9 s each on 16 vCPUs (AMD EPYC).", "r²SCAN relaxation, 4 runs (12 atoms): from 8 s (192 k-points, 5 steps) to 39 s (432 k-points, 14 steps) on 16 vCPUs (AMD EPYC), summing to 77 s.", "r²SCAN relaxation (12 atoms, 72 k-points, 4 steps): 15 s on 4 vCPUs (AMD EPYC).", "r²SCAN single point with band energies (12 atoms, 192 k-points, bands at 188 k-points): 10 s on 16 vCPUs (AMD EPYC).", "Together these used 37 vCPU-minutes."]}}